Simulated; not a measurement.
{"step": "SiHCl2* → SiHCl* + Cl*", "face": "W(110)", "about": "Part of a network of reactions for the thermal atomic layer deposition of W on itself. The slab was cut from the crystal at rev-vdW-DF2's lattice (a = 3.172 Å), and is 6.7 Å thick, with its lowest 50% of atoms held. In rev-vdW-DF2's tests of this slab with Cl, CO and an adatom, a finer k-mesh than the energies' moved an energy of adsorption by up to 0.04 eV (2.1%), a wider cell (where the site was the same) by 0.010 eV (0.5%), and more held layers by 0.02 eV (0.8%), where the percentages are of those energies' mean size.", "method": "Plane-wave PAW DFT in our DFT code. rev-vdW-DF2 made the structures and vibrations, from starts that learned potentials proposed, and r²SCAN+rVV10, optB88-vdW and RPBE are single points on those structures. optB88-vdW is close kin to rev-vdW-DF2, so their agreement shows little, and RPBE has no dispersion, so it binds large fragments too weakly. A star marks what is adsorbed. Each fragment is alone in its cell on a clean face, where a film that grows is crowded and rough. Energies are electronic, with no zero-point energy unless they say so. The slab is W64, with its lowest 32 atoms held, in a cell of 1.14 nm² by 25 Å, with a dipole correction. Its k-mesh is 3×3 for structures and 3×3 for energies, which are extrapolated from a Gaussian smearing of 0.2 eV. Each energy had a search for lower electronic states. rev-vdW-DF2's also tested for a magnet, and the other methods have spin only where it found one. Wavenumbers are with the slab held still, so by the reduced mass the stretch of a bond to one of its atoms is too low, by up to about half where that atom is much the lighter. Reactants and products are each at their lowest found, and apart, from runs that aren't among those timed here. Atoms count as bonded within 1.22 times the sum of their covalent radii plus 0.1 Å, and hollows of different stacking aren't told apart.", "search": "The learned potential PET-MAD began 18 scans and 40 guesses with the bonds half made, and refined the lowest, which it also tried at 24 other places. Another learned potential climbed from 32 copies of the lowest tops. DFT tried 2 of the lowest paths, and a lower one may exist. Moves between sites and conformers are taken to be faster than the step. One calculator jumped between all these structures, which is the likely cause of any warning on its trajectory's energy.", "known_errors": ["Against 15 barriers of small molecules on Ru, Rh, Ir and NiAl, derived from measurements (three are those of functionals that match molecular beams, one of them RPBE), the mean absolute error was 0.41 eV (46% of the mean size) in rev-vdW-DF2, 0.50 (55%) in r²SCAN+rVV10, 0.35 (39%) in optB88-vdW and 0.16 (18%) in RPBE. On average rev-vdW-DF2 put the 7 from the gas 0.56 eV (77%) too low, the 5 splittings on the surface 0.29 eV (31%) too low and the 3 recombinations 0.28 eV (22%) too high. In rev-vdW-DF2, 29 differences between them of over 0.2 eV (0.87 on average) were 58% off, and 86% had the right sign. So rev-vdW-DF2 missed our pass mark (0.2 eV and 25%, with differences under 50% off and 85% right in sign). RPBE met it. Trends between faces are barely tested. No measured case had a halogen, a precursor or a large ligand, or was on Mo or a silicide.", "A random 162 steps were searched again on PET-MAD alone, about three times as hard and from another seed. In rev-vdW-DF2 its top was over 0.1 eV lower (about 14% of a typical barrier) in 24, and that much higher in 11. Only 10 of the lower ones were converged saddles that lead to the products, and those were at most 0.5 eV lower.", "As a test of the program alone, VASP made r²SCAN+rVV10 single points on the same structures for 1099 steps of smaller fragments without spin. Its barriers differed from our DFT code's by a mean 0.004 eV (0.6% of their mean size), and by at most 0.03."], "outcome": "The top is a saddle that was converged on DFT's forces, with a negative curvature along its mode. DFT relaxations from its two sides gave the structures before and after it. Those could stop at 0.05 eV/Å, so either may be a shelf and no true minimum. The saddle's mode hardly changes the reacting Si–Cl distance, so it's mainly another motion, such as a turn, a slide or an approach to the slab.", "top_above_the_reactants_eV": {"rev-vdW-DF2": 0.02, "r²SCAN+rVV10": 0.0, "optB88-vdW": 0.03, "RPBE": 0.03, "range": "0.03 eV, of values near zero (0.03 eV without RPBE)"}, "reaction_energy_eV": {"rev-vdW-DF2": -0.98, "r²SCAN+rVV10": -1.17, "optB88-vdW": -0.91, "RPBE": -0.93, "range": "0.26 eV, 26% of their mean size (0.26 eV without RPBE)", "signs": "agree"}, "rates": {"about": "By transition-state theory, at kT/h over the highest in free energy of the top and the two sides, with no tunnelling, diffusion or count of equivalent paths. Where two fragments meet, a constant is per site, and is to be multiplied by both coverages. The adsorbate's atoms vibrate harmonically on a rigid slab, with imaginary modes and those under 50 cm⁻¹ raised to that, which understates the entropy of what is loosely bound.", "°C": [200, 300, 400], "forward": {"rev-vdW-DF2_zero_point_change_to_the_top_eV": -0.01, "rev-vdW-DF2_prefactor_over_the_top_at_300_°C_per_s": "2.3e+12", "log10_rate_constant_per_s": {"rev-vdW-DF2": [12.3, 12.3, 12.3], "r²SCAN+rVV10": [12.5, 12.4, 12.4], "optB88-vdW": [12.1, 12.2, 12.2], "RPBE": [12.1, 12.1, 12.2], "range": [0.4, 0.3, 0.2], "range_without_RPBE": [0.4, 0.2, 0.2]}}, "backward": {"rev-vdW-DF2_zero_point_change_to_the_top_eV": 0.01, "rev-vdW-DF2_prefactor_over_the_top_at_300_°C_per_s": "1.8e+12", "log10_rate_constant_per_s": {"rev-vdW-DF2": [1.5, 3.3, 4.7], "r²SCAN+rVV10": [-0.3, 1.9, 3.4], "optB88-vdW": [2.2, 3.9, 5.1], "RPBE": [1.9, 3.7, 5.0], "range": [2.5, 2.0, 1.7], "range_without_RPBE": [2.5, 2.0, 1.7]}}}, "in_rev-vdW-DF2": {"apart": {"SiHCl2*": "Si to 3 W; H to 1 W; Cl to 1 W", "Cl*": "Cl to 3 W", "SiHCl*": "Si to 4 W; H to 1 W"}, "along_the_path": {"before": {"eV_against_the_top_on_the_structures_mesh": 0.0, "parting_Si2–Cl4_Å": 2.25, "bonded": "Si to 3 W; H to 1 W; Cl to 1 W"}, "top": {"eV_against_the_top_on_the_structures_mesh": 0.0, "parting_Si2–Cl4_Å": 2.3, "bonded": "Si to 3 W; H to 1 W; Cl to 1 W"}, "after": {"eV_against_the_top_on_the_structures_mesh": -0.95, "parting_Si2–Cl4_Å": 4.66, "bonded": "Si to 4 W; H to 1 W; Cl to 3 W"}}, "at_the_top": {"bonds_to_the_slab_Å": {"Si2–W(s)": [2.46, 2.58, 3.0], "H3–W(s)": [1.87], "Cl4–W(s)": [2.58]}, "own_bonds_Å": {"Cl1–Si2": 2.07, "Si2–H3": 1.68, "Si2–Cl4": 2.3}, "bader_charge_e": -0.62, "bader_charges_e": {"Cl1": -0.72, "Si2": 1.32, "H3": -0.56, "Cl4": -0.66}, "work_function_eV": {"clean": 5.02, "with_it": 5.08}, "d_band_centre_of_the_bonded_atoms_when_clean_eV": 0.0, "largest_move_of_a_slab_atom_Å": 0.07, "wavenumbers_cm-1": "21i 57 71 116 161 205 243 296 528 541 1176 1485", "structure_Å": "Cl1 0.00 0.00 4.01; Si2 -0.73 -0.15 2.08; H3 -1.10 1.47 1.86; Cl4 -2.95 -0.54 2.52; W(s) -2.65 -1.26 0.06; W(s) -0.82 1.40 0.02; W(s) 0.11 -1.27 0.05"}}, "run_times": ["a search for a fragment's poses with the learned potential PET-MAD (68 atoms): 284 s on 16 vCPUs (AMD EPYC).", "a search for a step's saddles with the learned potential PET-MAD (68 atoms): 302 s on 16 vCPUs (AMD EPYC).", "rev-vdW-DF2 search for a saddle and its ends in our DFT code, with the learned potential PET-MAD choosing the steps, 2 runs (68 atoms): 881 to 2,274 s each on 16 vCPUs (AMD EPYC, Intel Xeon).", "rev-vdW-DF2 relaxation of a slab in our DFT code (64 atoms): 78 s on 16 vCPUs (Intel Xeon).", "rev-vdW-DF2 single point on a slab in our DFT code, with a search for lower electronic states, 3 runs (64 to 68 atoms): 122 to 322 s each on 16 vCPUs (AMD EPYC, Intel Xeon).", "r²SCAN+rVV10 single point on a slab in our DFT code, with a search for lower electronic states, 2 runs (64 to 68 atoms): 151 to 233 s each on 16 vCPUs (AMD EPYC).", "optB88-vdW single point on a slab in our DFT code, with a search for lower electronic states, 2 runs (64 to 68 atoms): 45 to 64 s each on 16 vCPUs (AMD EPYC).", "RPBE single point on a slab in our DFT code, with a search for lower electronic states, 2 runs (64 to 68 atoms): 29 to 57 s each on 16 vCPUs (AMD EPYC).", "searches for saddles and their ends with a learned potential, and not DFT (68 atoms): 23 s on one shared H100.", "rev-vdW-DF2 force constants of an adsorbate by finite differences in our DFT code (68 atoms): 587 s on 16 vCPUs (AMD EPYC)."]}